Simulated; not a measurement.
{"formula": "ScCu2Al", "space_group": "Fm-3m", "property": "electron–phonon coupling and superconductivity", "method": {"name": "Harmonic phonons and their coupling to the electrons by linear response in r²SCAN, without spin–orbit coupling, and then the isotropic Eliashberg equations, with an assumed μ* of 0.13, the conventional value (arXiv:cond-mat/9604124), which we take at the phonons' root mean square energy", "program": "dft", "known_error": "In our tests on 39 superconductors it gave 0.3 to 5.5 times the measured transition temperature, and typically 1.3 times, on 20 its λ was typically 1.5 times the value inferred from experiment, and a few metals that hardly superconduct, or don't, got transitions of up to 12 K."}, "notes": ["The mesh of phonons stands for a supercell 13 Å wide. The electrons' smearing of 0.4 eV, with which the phonons were calculated, can hide a weak charge-density wave. For the sums over the Fermi surface, the phonons and their coupling were interpolated onto a much denser mesh.", "A transition temperature of zero means that none was found down to 0.1 K."], "caution": "Some of these results are doubtful; see the notes after them.", "values": {"electron_phonon_coupling_lambda": 0.3, "lambda_by_the_element_that_moves": {"Sc": 0.06, "Cu": 0.19, "Al": 0.05}, "three_lowest_branches_share_of_lambda_percent": 54, "most_strongly_coupled_share_of_the_zone_that_gives_half_of_lambda_percent": 43, "superconducting_temperature_K": 0.0, "superconducting_temperature_at_other_mu_star_K": {"0.10": 0, "0.16": 0}, "superconducting_temperature_anisotropic_K": 0.0, "sommerfeld_coefficient_with_phonon_enhancement_mJ_per_K2_per_mol_of_formula_units": 4.5, "states_of_both_spins_at_fermi_level_per_eV_per_atom": 0.36, "plasma_energy_eV": 5.2, "root_mean_square_fermi_speed_1e6_m_per_s": 0.64, "coupling_weighted_logarithmic_mean_phonon_energy_meV": 15, "coupling_weighted_root_mean_square_phonon_energy_meV": 21, "lambda_times_mean_square_phonon_energy_meV2": 130, "phonon_energy_below_which_half_of_lambda_lies_meV": 13, "highest_phonon_energy_meV": 38}, "structure": {"cell": {"a": 6.159}, "sites": [["Sc", "4a", 0, 0, 0], ["Cu", "8c", 0.25, 0.25, 0.25], ["Al", "4b", 0.5, 0.5, 0.5]], "relaxed_in": "r²SCAN", "starting_structure": "a calculated one from the Materials Project"}, "ground_state": {"method": "r²SCAN", "program": "dft", "energy_above_hull_meV_per_atom": 0, "magnetic_order": "none"}, "notes_on_the_results": {"notes": ["With an eighth of the points on the mesh for the Fermi surface, λ comes out 3% lower. The full mesh's density of states is within 3% of the converged one. The phonons' own mesh wasn't refined. The phonons were calculated directly at none of the wavevectors that would double the primitive cell, so an instability there could be missed."]}, "run_times": {"this_property": ["r²SCAN single point (4 atoms, 6×6×6 k-mesh): 4 s on 4 vCPUs (Intel Xeon 6975P-C).", "r²SCAN relaxation, 2 runs (4 atoms, 2 steps): 4 s (9×9×9 k-mesh) and 5 s (15×15×15 k-mesh) on 4 vCPUs.", "r²SCAN DFPT electron–phonon coupling with its ground state, Boltzmann resistivity and Eliashberg equations (4 atoms, 9×9×9 k-mesh, 3×3×3 q-mesh, 22×22×22 fine k- and q-mesh): 9.7 min on 16 vCPUs (AMD EPYC).", "Together these used 2.6 vCPU-hours."]}}